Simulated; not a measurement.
{"formula": "Sc4CoNi3", "space_group": "P4/mmm", "property": "magnetic ground state among collinear orders", "method": {"name": "r²SCAN", "program": "dft", "known_error": "On metals of V to Ni other than oxides and halides in our tests, it told rightly whether a magnet has a net moment or is an antiferromagnet in 82 of 96, made strong magnets' net moments 14% too large on average, and gave moments to 13 of 22 that have no magnetic order. Its competing phases and elements may have used any of our builds. Put on one zero, their energies agreed within 0.13 meV per atom in nine of ten, but about one magnetic run in fifty ended in another state."}, "notes": ["The moments are spins alone, and a site's is that within a sphere whose radius is about 0.4 of its atom's shortest bond.", "A label such as Sc1 counts that element's sites, in the structure's order.", "r²SCAN puts the magnetic metals Cr, Fe and Co too low in energy beside many of their compounds, so one that has been made can seem unstable, most of all where that element is among its competing phases.", "Plain r²SCAN's moments in the antiferromagnetic metals that we tested were about right where the measured ones are large, but 1 to 2 μB too high where those are about 2 μB or less. Plain r²SCAN also gives moments, small or large, to many metals that have no magnetic order."], "caution": "Some of these results are doubtful; see the notes after them.", "structure": {"cell": {"a": 3.158, "c": 12.511}, "sites": [["Sc", "2g", 0, 0, 0.1238], ["Sc", "2g", 0, 0, 0.3752], ["Co", "1c", 0.5, 0.5, 0], ["Ni", "1d", 0.5, 0.5, 0.5], ["Ni", "2h", 0.5, 0.5, 0.2529]], "relaxed_in": "r²SCAN", "starting_structure": "a calculated one from the Alexandria database"}, "values": {"magnetic_order": "antiferromagnetic", "kind_of_order_is_decided_in_this_method": true, "net_moment_μB_per_formula_unit": 0.0, "site_moments_μB": {"Sc1": [0.18, -0.18], "Co": [1.31, -1.31], "Ni2": [0.21, -0.21]}, "list_of_orders": [{"order": "the ground state's order (spins opposed in none of the Co–Co pairs at 3.18 Å, none at 4.49 Å and all at 12.38 Å)", "energy_meV_per_magnetic_atom": -11.1}, {"order": "spins opposed in none of the Co–Co pairs at 3.18 Å, none at 4.49 Å and half at 12.38 Å", "energy_meV_per_magnetic_atom": -0.8}, {"order": "parallel spins", "energy_meV_per_magnetic_atom": 0}, {"order": "spins opposed in half of the Co–Co pairs at 3.18 Å, all at 4.49 Å and all at 12.38 Å", "energy_meV_per_magnetic_atom": 52}, {"order": "spins opposed in all of the Co–Co pairs at 3.18 Å, none at 4.49 Å and all at 12.38 Å", "energy_meV_per_magnetic_atom": 151}]}, "ground_state": {"method": "r²SCAN", "program": "dft", "energy_above_hull_meV_per_atom": 4}, "notes_on_the_results": {"notes": ["By their coarse meshes of k-points, the list's energies can be several meV off.", "Spins are parallel out to 11.39 Å, and opposed in all of the Co–Co pairs at 12.51 Å and in none at 12.63 Å. The spins form alternating (001) layers, 12.5 Å apart.", "This is the lowest state found from nine collinear starts. The list's distances and energies, per Co, are from rougher runs with fewer k-points, on the structure relaxed from parallel spins. With the two compared states relaxed and with the full k-points, this state lies 16.5 meV per Co below parallel spins. The list leaves out further states, from +87 up."]}}